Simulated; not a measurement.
{"formula": "Cu3Au", "space_group": "Pmmn", "property": "Bader charges", "method": {"name": "r²SCAN, with Bader's analysis of the density", "program": "our DFT code", "known_error": "In our tests on over 100 crystals, our DFT code's and VASP's mean charges of an element differed by 0.01 e in the median, and by about 0.3 e at most, in perchlorates, where our DFT code's match a calculation with all the electrons."}, "notes": ["A Bader charge is not an oxidation state: in a salt it's usually smaller, and in an alloy it also counts how the atoms share the space.", "Our own script averages the atoms' charges, and gives any maximum of the density on a bond between two like atoms of a non-metal or metalloid to those atoms.", "Electrons between the atoms, as in an electride, count as an atom's unless the density has a maximum there.", "The values leave out spin–orbit coupling."], "values": {"mean_charges_e": {"Cu": 0.19, "Au": -0.58}, "mean_basin_volumes_Å3": {"Cu": 11.3, "Au": 18.2}}, "structure": {"origin_choice": 2, "cell": {"a": 4.329, "b": 5.256, "c": 4.582}, "sites": [["Cu", "2a", 0.25, 0.25, 0.1798], ["Cu", "4e", 0.25, 0.0011, 0.6608], ["Au", "2b", 0.25, 0.75, 0.1624]], "relaxed_in": "r²SCAN", "starting_structure": "a calculated one from the Open Quantum Materials Database"}, "ground_state": {"method": "r²SCAN", "program": "our DFT code", "energy_above_hull_meV_per_atom": 12, "magnetic_order": "none"}, "notes_on_the_results": {"notes": ["The remaining notes are on the crystal's structure and ground state.", "The crystal lies 12 meV per atom above another structure of this formula, a measured one (COD 9013496) in space group Pm-3m."]}, "run_times": {"this_property": ["Our DFT code, r²SCAN single point with Bader charges (8 atoms, 864 k-points): 53 s on 4 vCPUs (Intel Xeon)."]}}